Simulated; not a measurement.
{"formula": "SrPd2GaSn", "space_group": "P4/nmm", "property": "plasma frequency and Fermi velocity", "method": {"name": "r²SCAN", "program": "The DFT code and BoltzTraP2 26.3.1", "known_error": "In our tests on 28 metals, its plasma frequencies missed the measured ones by 13% in the median and were mostly too high, most of all in the magnets Fe and FeSn, at 1.7 and 2.6 times the measured."}, "notes": ["BoltzTraP2 interpolated the bands from 1560 irreducible k-points. The sums over the Fermi surface are at 300 K, without spin–orbit coupling. The plasma frequency is Drude's, unscreened. All electrons are taken to have one mean free path λ, which isn't calculated. Correlations that make electrons heavier are left out."], "values": {"plasma_frequency_eV": 4.8, "rms_fermi_velocity_1e5_m_per_s": 5.78, "resistivity_times_mean_free_path_1e-16_ohm_m2": 13.0, "lowest_plasma_frequency_eV": 3.99, "highest_plasma_frequency_eV": 5.16, "resistivity_times_mean_free_path_along_best_axis_1e-16_ohm_m2": 11.0, "resistivity_times_mean_free_path_along_worst_axis_1e-16_ohm_m2": 21.0}, "structure": {"origin_choice": 2, "cell": {"a": 4.605, "c": 10.25}, "sites": [["Sr", "2c", 0.25, 0.25, 0.2528], ["Pd", "2a", 0.75, 0.25, 0], ["Pd", "2c", 0.25, 0.25, 0.6058], ["Ga", "2b", 0.75, 0.25, 0.5], ["Sn", "2c", 0.25, 0.25, 0.8673]], "relaxed_in": "r²SCAN", "starting_structure": "a calculated one from the Open Quantum Materials Database"}, "ground_state": {"method": "r²SCAN", "program": "dft", "energy_above_hull_meV_per_atom": 38, "magnetic_order": "none"}, "notes_on_the_results": {"notes": ["The plasma frequency is 5.16 eV in the ab plane and 3.99 along c, with a root mean square of 4.80. On their own k-mesh, these sums have 0.57 states per eV and atom at the Fermi level.", "The resistivity times λ is 11.0 × 10⁻¹⁶ Ω m² in the ab plane and 21.0 along c, with a harmonic mean of 13.0."]}, "run_times": {"this_property": ["r²SCAN single point with band energies (10 atoms, 196 k-points, bands at 50 k-points): 21 s on 4 vCPUs (AMD EPYC).", "r²SCAN single point with band energies, 9 runs (10 atoms, 196 k-points): from 9 s (bands at 105 k-points) to 26 s (bands at 780 k-points) on 16 vCPUs, summing to 2.5 min.", "BoltzTraP2, band interpolation and Boltzmann transport, 5 runs (10 atoms, 8 bands): from 5 s (252 irreducible k-points) to 20 s (1,560 irreducible k-points) on 4 vCPUs (AMD EPYC), summing to 45 s.", "Together these used 45 vCPU-minutes."]}}